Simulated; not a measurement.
{"formula": "BiSbTe3", "space_group": "P2_1/m", "property": "spin–orbit splittings at the band edges", "method": {"name": "r²SCAN with spin–orbit coupling", "program": "dft", "known_error": "In our tests on 11 semiconductors with no atom heavier than tellurium, r²SCAN's split-off energies were typically 5% under the measured ones (in Carrier and Wei, arXiv:cond-mat/0403409), while its gaps are usually too narrow, and its spin splittings have had only one test against measurement (Sakano et al., arXiv:1205.3005)."}, "notes": ["The bands, and so the gap, were made self-consistent with spin–orbit coupling, with no atom moved.", "The crystal has an inversion, which with time reversal keeps every level twofold, so no band's spins are split.", "Coordinates of k are in the reciprocal axes of the conventional cell.", "The remaining notes are on the crystal's structure and ground state.", "The ground state's two gaps alone don't show whether spin–orbit coupling has inverted the bands.", "Without spin–orbit coupling, the gap in r²SCAN+rVV10 of a compound of Pb, Bi or Po can be far wider than the real one, as it is in PbTe and Bi₂Te₃.", "With spin–orbit coupling a gap in r²SCAN+rVV10 is usually too narrow, unless the bands are inverted, so it needn't be nearer the real one than the gap without."], "caution": "Some of these results are doubtful; see the notes after them.", "structure": {"cell": {"a": 7.435, "b": 4.305, "c": 11.295, "beta": 100.95}, "sites": [["Bi", "2e", 0.1388, 0.25, 0.1425], ["Sb", "2e", 0.2649, 0.25, 0.5002], ["Te", "2e", 0.5365, 0.25, 0.3373], ["Te", "2e", 0.7418, 0.25, 0.0193], ["Te", "2e", 0.9635, 0.25, 0.6655]], "relaxed_in": "r²SCAN+rVV10", "starting_structure": "a calculated one from the Alexandria database"}, "values": {"r²SCAN_gap_without_the_coupling_eV": 0.65, "r²SCAN_gap_with_the_coupling_eV": 0.23, "valence_top_at": "near k = (0.12, 0, −0.04)", "conduction_bottom_at": "near k = (0.29, 0, 0.33)", "valence_spin_splitting_meV": 0, "valence_spin_splitting_coefficient_α_eV_Å": 0, "conduction_spin_splitting_meV": 0, "conduction_spin_splitting_coefficient_α_eV_Å": 0}, "ground_state": {"method": "r²SCAN+rVV10", "program": "dft", "energy_above_hull_meV_per_atom": 40, "magnetic_order": "none"}, "notes_on_the_results": {"notes": ["In so narrow a gap the coupling may have inverted the bands, which this calculation doesn't check.", "Without the coupling, neither edge is a threefold level that lies clear of the other bands, so no split-off energy is given.", "The remaining notes are on the crystal's structure and ground state.", "Another structure of this formula, one from the Materials Project in space group R3m, lies 34 meV per atom below the crystal."]}, "run_times": {"this_property": ["r²SCAN single point, 2 runs (10 atoms): 11 s (24 k-points) and 26 s (120 k-points) on 4 vCPUs (AMD EPYC).", "r²SCAN single point with band energies, 2 runs (10 atoms, 72 k-points): 11 s (bands at 75 k-points) and 16 s (bands at 136 k-points) on 16 vCPUs (AMD EPYC).", "r²SCAN single point with band energies (10 atoms, 72 k-points, bands at 30 k-points): 24 s on 4 vCPUs (AMD EPYC).", "r²SCAN+SOC single point with band energies (10 atoms, 48 k-points, with a search for the band edges over many further k-points): 18 s on 16 vCPUs (AMD EPYC).", "Together these used 16 vCPU-minutes."]}}